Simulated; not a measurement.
{"formula": "AcNiPuS4", "space_group": "P-1", "property": "electric field gradients and quadrupole couplings", "method": {"name": "r²SCAN", "program": "our DFT code", "known_error": "In our tests on 74 crystals, none a known magnet or with a U, 83 quadrupole couplings lay typically 10% from the measured ones, but small ones can be far off, and in four salts with nearly degenerate d orbitals Fe's Mössbauer splittings were mostly 1.6 to 3 times too large."}, "notes": ["The gradients are for atoms at rest. Vzz is the tensor's principal value of largest size. A coupling is the size of eQVzz/h, for the isotope's tabulated quadrupole moment Q (Stone, IAEA, INDC(NDS)-0833, 2021). A site's number counts its element's sites in the structure's order.", "Spin–orbit coupling is left out, which can move the gradients at and beside Pu. In our tests it moved some heavy elements' by next to nothing, and Bi's in Bi₂Se₃ by over half.", "The gradient at Ni is less sure than the known error says. In our repeats of gradients over 0.3 × 10²¹ V/m² that passed our other checks, our DFT code's and VASP's sizes differed by over a quarter at 17 of 48 sites of Ni and 12 of 44 of Ir, against 4% of all others.", "We haven't compared a gradient at Ac with measurement, so the known error doesn't cover it.", "The gradients are those of the magnetic state, whose order, uneven filling of the orbitals or slight distortion can give a site a gradient or an asymmetry that the structure's symmetry forbids. Where it makes a site's atoms differ, the largest is given. An NQR line leaves out the hyperfine field of that order, which would split it.", "The remaining notes are on the crystal's structure and ground state.", "A partly filled 5f shell has several states in r²SCAN, and a calculation can end in one that is up to 0.1 eV per atom above the lowest, with another gap and another ranking of the magnetic orders. An order of the 5f electrons can distort a crystal far more here than it really does: in our tests it strained a cubic one by 3.5%.", "r²SCAN puts the filled 5f levels of plutonium too high and the empty ones too low, so the real gap may be much wider than r²SCAN's.", "r²SCAN can choose the wrong magnetic order, or give one to a crystal that really has none."], "caution": "Some of these results are doubtful; see the notes after them.", "values": {"sites": {"Ni": {"Vzz_1e21_V_per_m2": -4.17, "asymmetry": 0.83, "isotope": "61Ni", "quadrupole_coupling_size_MHz": 16.3, "highest_NQR_line_MHz": 9.06}, "Ac": {"Vzz_1e21_V_per_m2": -20.3, "asymmetry": 0.16}, "Pu": {"Vzz_1e21_V_per_m2": null}, "S1": {"Vzz_1e21_V_per_m2": 3.57, "asymmetry": 0.25, "Vzz_axis": "at 12° to its shortest bond (to Ni)", "isotope": "33S", "quadrupole_coupling_size_MHz": 5.98, "highest_NQR_line_MHz": 3.02}, "S2": {"Vzz_1e21_V_per_m2": 2.35, "asymmetry": 0.49, "Vzz_axis": "at 30° to its shortest bond (to Ni)", "isotope": "33S", "quadrupole_coupling_size_MHz": 3.94, "highest_NQR_line_MHz": 2.05}, "S3": {"Vzz_1e21_V_per_m2": -2.77, "asymmetry": 0.83, "Vzz_axis": "at 63° to its shortest bond (to Ni)", "isotope": "33S", "quadrupole_coupling_size_MHz": 4.66, "highest_NQR_line_MHz": 2.58}, "S4": {"Vzz_1e21_V_per_m2": 3.6, "asymmetry": 0.44, "Vzz_axis": "at 13° to its shortest bond (to Ni)", "isotope": "33S", "quadrupole_coupling_size_MHz": 6.04, "highest_NQR_line_MHz": 3.11}}}, "structure": {"cell": {"a": 6.243, "b": 6.446, "c": 8.177, "alpha": 71.98, "beta": 89.82, "gamma": 87.17}, "sites": [["Ni", "2i", 0.2491, 0.2433, 0.1787], ["Ac", "2i", 0.2492, 0.7453, 0.5628], ["Pu", "2i", 0.2825, 0.763, 0.0566], ["S", "2i", 0.0001, 0.0019, 0.7724], ["S", "2i", 0.2452, 0.424, 0.372], ["S", "2i", 0.2657, 0.4308, 0.905], ["S", "2i", 0.4882, 0.0157, 0.7547]], "relaxed_in": "r²SCAN", "starting_structure": "a calculated one from the Alexandria database"}, "ground_state": {"method": "r²SCAN", "program": "our DFT code", "energy_above_hull_meV_per_atom": 70, "magnetic_order": "antiferromagnetic"}, "notes_on_the_results": {"notes": ["In 10²¹ V/m², Vzz comes out as +41.5 (asymmetry 0.27) at Pu. That isn't given as a value, since the f shell may be partly filled, and this calculation can't be relied on for which of its orbitals are filled.", "By Löwdin's projections, S1's p orbital along the axis of Vzz holds 1.48 electrons, and the two across it 1.55 each on average; S3's p orbital along the axis of Vzz holds 1.58 electrons, and the two across it 1.53 each on average; S4's p orbital along the axis of Vzz holds 1.48 electrons, and the two across it 1.54 each on average. These counts move charge from anions to cations, so they compare only between sites with like neighbours, and to about 0.03 electron. In our tests an imbalance of under 0.2 electron followed the gradient poorly.", "Where the asymmetry is near 1, Vzz's sign and axis say little.", "The remaining notes are on the crystal's structure and ground state.", "The crystal's relaxation began in space group P2_1/m with 14 atoms in the primitive cell, and didn't keep that symmetry.", "The ground state's moments on plutonium are the spins alone, without the orbital moments that spin–orbit coupling brings. The real moments on plutonium, and their order, may be quite different, or they may vanish.", "The ground state's band edges weren't searched for again with spin–orbit coupling, so its gap with that may be too wide."]}, "run_times": {"this_property": ["Our DFT code, r²SCAN single point with electric field gradients (28 atoms, 96 k-points, spin-polarised): 18 min on 32 vCPUs (Intel Xeon).", "Our DFT code, r²SCAN single point (28 atoms, 96 k-points, spin-polarised): 20 min on 32 vCPUs (Intel Xeon).", "Together these used 20 vCPU-hours."]}}